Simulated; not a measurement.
{"formula": "V4Cr2Mn3", "space_group": "P-3m1", "property": "altermagnetism and spin splitting", "method": {"name": "r²SCAN", "program": "dft", "known_error": "Its classing of a given order agreed with a second analysis for all 137 antiferromagnets in our tests, so it is as sure as the calculated order and structure."}, "notes": ["The remaining notes are on the crystal's structure and ground state.", "r²SCAN puts the magnetic metals Cr, Fe and Co too low in energy beside many of their compounds, so one that has been made can seem unstable, most of all where that element is among its competing phases.", "r²SCAN can give a metal moments that are too large, or that the real one lacks, and can choose the wrong order.", "r²SCAN's large moments on V made several metals' volumes over 5% too large in our tests."], "structure": {"cell": {"a": 4.193, "c": 7.646}, "sites": [["V", "2c", 0, 0, 0.3343], ["V", "2d", "1/3", "2/3", 0.1104], ["Cr", "2d", "1/3", "2/3", 0.7771], ["Mn", "1a", 0, 0, 0], ["Mn", "2d", "1/3", "2/3", 0.4398]], "relaxed_in": "r²SCAN", "starting_structure": "a calculated one from the Alexandria database"}, "values": {"is_altermagnet": false, "largest_spin_moment_within_a_sphere_μB": 2.75}, "ground_state": {"method": "r²SCAN", "program": "dft", "energy_above_hull_meV_per_atom": 42, "magnetic_order": "antiferromagnetic"}, "notes_on_the_results": {"notes": ["In the calculated order, spins are opposed in all of the Mn2–V2 pairs at 2.52 Å and in all of the V1–V1 pairs at 2.53 Å. An element's sites are numbered as they come in the structure. The real crystal's pattern can be another.", "It isn't an altermagnet, since a translation takes one spin's atoms to the other's, which makes the two spins' bands the same at every k-point. None of the orders that were searched is one."]}}